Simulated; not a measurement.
{"formula": "C22H16N2", "space_group": "P-1", "property": "effective masses", "method": {"name": "r²SCAN+rVV10 without spin–orbit coupling or phonons, as the bare bands' conductivity masses, averaged over each edge's carriers at 300 K", "program": "The DFT code and BoltzTraP2 26.3.1", "known_error": "We have no test on crystals of molecules, whose masses depend strongly on the functional, and whose real carriers often hop as small polarons."}, "notes": ["A carrier's mass is the harmonic mean over directions.", "The distance to the next band is the least at one k-point, among the states within 0.1 eV of the edge.", "Coordinates of k are in the reciprocal axes of the conventional cell.", "The remaining notes are on the crystal's structure and ground state.", "In a crystal of molecules, the gap in r²SCAN+rVV10 was typically 35 to 45% narrower than by G₀W₀ in our tests."], "values": {"electron_mass_mₑ": 2.0, "electron_masses_by_direction_mₑ": {"at 4° from b": 1.2, "at 21° from a": 2.1, "at 16° from the normal to the ab plane": 5.0}, "electron_density_of_states_mass_mₑ": 2.1, "effective_density_of_conduction_states_at_300_K_per_cm3": 7.4e+19, "conduction_bottom_at": "zone-boundary point k = (0, 0, 0.5)", "distance_to_the_next_conduction_band_eV": 0.86, "hole_mass_mₑ": 2.8, "hole_masses_by_direction_mₑ": {"at 18° from [101]": 1.5, "at 15° from [10−1]": 3.4, "at 17° from the normal to the ac plane": 8.7}, "hole_density_of_states_mass_mₑ": 2.9, "effective_density_of_valence_states_at_300_K_per_cm3": 1.2e+20, "valence_top_at": "zone-boundary point k = (−0.5, 0.5, 0.5)", "distance_to_the_next_valence_band_eV": 0.28}, "structure": {"cell": {"a": 5.986, "b": 8.088, "c": 9.213, "alpha": 95.41, "beta": 108.49, "gamma": 107.43}, "sites": [["C", "2i", 0.0046, 0.0476, 0.4443], ["C", "2i", 0.0649, 0.7143, 0.693], ["C", "2i", 0.1186, 0.8232, 0.5901], ["C", "2i", 0.1284, 0.8884, 0.0634], ["C", "2i", 0.1349, 0.1676, 0.9868], ["C", "2i", 0.1809, 0.5899, 0.7245], ["C", "2i", 0.2609, 0.058, 0.0494], ["C", "2i", 0.2585, 0.7751, 0.1246], ["C", "2i", 0.2903, 0.7984, 0.5242], ["C", "2i", 0.37, 0.6787, 0.1767], ["C", "2i", 0.3975, 0.6718, 0.5639], ["H", "2i", 0.0685, 0.2749, 0.2534], ["H", "2i", 0.1117, 0.0305, 0.3719], ["H", "2i", 0.1376, 0.504, 0.8031], ["H", "2i", 0.2401, 0.2984, 0.9777], ["H", "2i", 0.3385, 0.8738, 0.4408], ["H", "2i", 0.4639, 0.1027, 0.0883], ["H", "2i", 0.4683, 0.5946, 0.2298], ["H", "2i", 0.5294, 0.6509, 0.5122], ["N", "2i", 0.3469, 0.5681, 0.6629]], "relaxed_in": "r²SCAN+rVV10", "starting_structure": "a measured one from the Crystallography Open Database"}, "ground_state": {"method": "r²SCAN+rVV10", "program": "dft", "energy_above_hull_meV_per_atom": 296, "magnetic_order": "none"}, "notes_on_the_results": {"notes": ["The remaining notes are on the crystal's structure and ground state.", "Its volume ends 6% smaller than in the measured structure from which it began. The calculation leaves out thermal and zero-point expansion."]}, "run_times": {"this_property": ["r²SCAN+rVV10 single point with band energies, 5 runs (40 atoms, 24 k-points): from 6 s (bands at 71 k-points) to 56 s (bands at 320 k-points) on 16 vCPUs, summing to 2.3 min.", "BoltzTraP2, band interpolation and Boltzmann transport (40 atoms, 3 bands, 513 irreducible k-points): 6 s on 4 vCPUs (AMD EPYC).", "Together these used 38 vCPU-minutes."]}}